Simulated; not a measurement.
{"property": "XPS core-level shifts at a defect", "host": "monoclinic ZrO₂", "formula": "ZrO2", "space_group": "P2_1/c", "defect": "Ge on a site of Zr next to a vacancy of O", "symbol": "Ge_Zr–v_O(+2)", "charge": 2, "series": ["Core-level shifts of Ge in monoclinic ZrO₂", "Core-level shifts of the host's atoms around a guest on a site of Zr next to a vacancy of O in monoclinic ZrO₂"], "method": "Every value is calculated by DFT, and not measured, in the plane-wave PAW program VASP 6.6.1. The cell has 144 sites, on a lattice from r²SCAN in our DFT code, with one mean-value k-point, a cutoff of 410 eV, a finer grid for the density than usual and the PAW files Ge_d_GW, O and Zr_sv. The start is the lowest state of this charge in an earlier search of many sites, shapes and spins, in r²SCAN and HSE06. Its relaxation is in the meta-GGA r²SCAN, as a closed shell. That state's bonds, charges and core levels are used to choose at most three atoms, within 5.5 Å of the defect. On that structure, r²SCAN, the screened hybrid HSE06 and the GGA PBEsol give each one's binding energy as the difference of two total energies (ΔSCF), without and with a whole core hole. Its electron leaves the cell, the valence electrons relax, and the atoms and the other core electrons are held. The hole has no spin, and there is no spin–orbit coupling. Such an energy holds a constant of the PAW file, so only its shift is given, from a reference in the same supercell. Our own code aligns each cell with the perfect one by its far atoms' core levels, and takes out the potential of a charged defect's images, as Kumagai and Oba's point charges (Phys. Rev. B 89, 195205) in the crystal's calculated static permittivity. Bader charges are from critic2, with the smooth valence density summed in the whole density's basins, so they can differ from all-electron ones. The warm-ups start from neutral atoms' density, which in a charged cell draws a harmless warning from VASP's mixer (BRMIX).", "definitions": "A positive shift is to a higher binding energy. It's that between two peaks of one sample, with one Fermi level, in the limit of few defects. A defect that moves the Fermi level also moves all the peaks together, which isn't counted. A charged defect's own potential is counted, with no screening by free carriers or by a nearby defect of the other sign. The initial-state part is from the Kohn–Sham core level in the ground state, and the screening part is the rest, which is negative where the electrons screen the hole better than at the reference. The final state is the one that an SCF with a closed shell reached, and there are no satellites, widths or intensities. Few atoms lie beside a dilute defect, so a shift doesn't show that its peak could be seen. A small v is a vacancy.", "lab_check": "This method missed its lab check, whose mark was a mean miss of 25%. On 36 shifts of a host's atom with one or two known bonds changed, r²SCAN's mean miss was 0.63 eV, or 56% of the measured shifts' mean size (59% in HSE06 and 52% in PBEsol). Of the 34 that were measured at 0.3 eV or more, it gave 33 the right sign and 1 almost no shift, but it gave the smaller shift of Si–H in silicon the wrong sign. All are lines of O, C, Si, Ge or As, so no metal's line was checked, and none was measured at a lone defect in a bulk crystal. They are of the same bond at a surface, at an interface or in a film, where its strain, screening and charge differ. Our shift was too large in 13 of the 14 where our defect was charged (mostly O–H), and too small in 15 of the 22 where it was neutral. On 6 shifts between two forms of a guest, mostly in heavily doped or implanted samples, r²SCAN's mean miss was 2.55 eV (89%), with every sign right. Most of that miss is from two shifts in SiO₂ between forms of opposite charge, which it made about 2.5 times too large.", "known_error": "In our tests in r²SCAN, a cell about twice as large moved 35 shifts at 16 charged defects by a mean 0.02 eV (1.5% of their mean size) and at most 0.08, and 12 shifts at 6 neutral ones by a mean 0.04 eV (6%) and at most 0.15, at a deep defect in silicon. A cutoff of 600 eV with harder PAW files for the light elements moved 20 shifts by a mean 0.01 eV (0.7%). Like atoms' core levels in the perfect cells differ by up to 0.04 eV, and mostly by under 0.01, so a shift of under 0.1 eV means little. Searching 61 defects again, with three times the random moves, found a lower state at 7 of their 183 stable charges (4%).", "lines": [{"line": "Ge 2p", "atom": "Ge1", "which": "the defect's own Ge", "neighbours_in_r²SCAN": "5 O at 1.81 to 2.23 Å", "Bader_charge_in_r²SCAN_e": 2.46, "against": "the line of Ge_Zr(0) in the same crystal", "shift_eV": {"r²SCAN": 0.59, "HSE06": 0.61, "PBEsol": 0.59}, "agreement_between_methods": "The three methods agree on the sign. They span 0.02 eV, or 3% of their mean size.", "parts_in_r²SCAN_eV": {"initial_state": 0.53, "screening": 0.06}, "alignment_and_images_included_in_r²SCAN_eV": 0.28, "reference_sites_in_r²SCAN": [{"neighbours": "6 O at 1.86 to 2.18 Å", "Bader_charge_e": 2.47}]}, {"line": "O 1s", "atom": "O5", "which": "the O whose bonds the defect changes most, or one of several such, which is on or near a site of its own, 1.8 Å from the nearest part of the defect", "neighbours_in_r²SCAN": "1 Ge at 1.85 Å and 3 Zr at 2.19 to 2.71 Å", "Bader_charge_in_r²SCAN_e": -1.35, "against": "the line of O on the same kind of site in the perfect crystal", "shift_eV": {"r²SCAN": 1.01, "HSE06": 1.02, "PBEsol": 0.91}, "shift_from_the_mean_line_of_all_its_sites_eV": {"r²SCAN": 1.23, "HSE06": 1.27, "PBEsol": 1.14}, "agreement_between_methods": "The three methods agree on the sign. They span 0.11 eV, or 11% of their mean size.", "parts_in_r²SCAN_eV": {"initial_state": 1.07, "screening": -0.06}, "alignment_and_images_included_in_r²SCAN_eV": 0.18, "reference_sites_in_r²SCAN": [{"is_this_atom's": true, "share": 0.5, "neighbours": "4 Zr at 2.15 to 2.27 Å", "Bader_charge_e": -1.36, "shift_from_the_mean_eV": 0.22}, {"share": 0.5, "neighbours": "3 Zr at 2.05 to 2.16 Å", "Bader_charge_e": -1.3, "shift_from_the_mean_eV": -0.22}]}, {"line": "Zr 3d", "atom": "Zr7", "which": "the Zr whose bonds the defect changes most, or one of several such, which is on or near a site of its own, 2.2 Å from the nearest part of the defect", "neighbours_in_r²SCAN": "6 O at 2.03 to 2.24 Å", "Bader_charge_in_r²SCAN_e": 2.63, "against": "the line of Zr in the perfect crystal", "shift_eV": {"r²SCAN": 0.59, "HSE06": 0.64, "PBEsol": 0.58}, "agreement_between_methods": "The three methods agree on the sign. They span 0.06 eV, or 10% of their mean size.", "parts_in_r²SCAN_eV": {"initial_state": 0.59, "screening": 0.0}, "alignment_and_images_included_in_r²SCAN_eV": 0.17, "reference_sites_in_r²SCAN": [{"neighbours": "7 O at 2.05 to 2.27 Å", "Bader_charge_e": 2.67}]}], "structure_in_r²SCAN": {"shape": "One Ge lies on a 7-fold site of Zr, with 5 O at 1.81 to 2.23 Å. A 3-fold site of O is empty, 2.32 Å from the Ge. The empty site of O is of kind 2 of 2, which has 3 Zr at 2.05 to 2.16 Å in the perfect crystal.", "largest_force_eV_per_Å": 0.03, "triplet_above_the_closed_shell_at_this_structure_and_k_point_eV": 4.23, "nearest_and_most_shifted_atoms": {"columns": "atom, x, y and z (Å from the defect's middle), Bader charge (e), and initial-state shift (eV; Ge 2p, O 1s and Zr 3d) from its own site in the perfect crystal, or for one of the defect's own atoms from its reference", "rows": ["Ge1 0.311 0.323 1.071 +2.46 +0.53", "O2 -0.725 -1.072 1.583 -1.31 +0.75", "O3 -1.090 1.271 0.391 -1.32 +0.90", "O4 1.050 1.632 2.129 -1.32 +0.88", "O5 1.332 -0.537 -0.209 -1.35 +1.07", "Zr6 0.938 -1.952 -1.832 +2.65 +0.51", "Zr7 -2.157 0.829 -1.414 +2.63 +0.59", "O8 1.603 -0.789 2.511 -1.34 +0.23", "O9 0.000 -0.966 -3.449 -1.33 +0.55", "O10 1.655 2.061 -0.450 -1.30 -0.15", "O11 -0.873 -2.833 -1.985 -1.31 +0.49", "O12 -0.794 2.143 -2.140 -1.31 +0.39", "O13 -2.715 -0.690 -2.748 -1.36 +0.42", "O14 -3.082 -0.774 -0.147 -1.37 +0.36", "O15 2.460 -0.746 -2.727 -1.37 +0.29", "Zr16 0.024 -1.854 3.514 +2.67 +0.21", "Zr17 -2.441 2.929 1.280 +2.68 +0.64", "O18 -3.541 1.905 -0.368 -1.34 +0.74", "O19 1.949 -3.384 -2.980 -1.35 +0.58"]}, "references": {"Ge_Zr(0)": "One Ge lies on a 7-fold site of Zr, with 6 O at 1.86 to 2.18 Å."}, "primitive_cell_Å": ["5.1534 0.0000 -0.0098", "0.0000 5.2249 0.0000", "-0.8617 0.0000 5.2606"], "supercell_matrix": [[-1, -2, -1], [1, -2, 1], [-2, 1, 1]], "nearest_image_Å": 12.5}, "run_times": ["r²SCAN relaxation in VASP, with core levels and a triplet's single point, 2 runs (143 to 144 atoms): 1,334 to 1,751 s each on 16 vCPUs (AMD EPYC).", "r²SCAN relaxation of the perfect cell in VASP, with core levels (144 atoms): 244 s on 16 vCPUs (Intel Xeon).", "r²SCAN single point in VASP, and its Bader charges in critic2, 3 runs (143 to 144 atoms): 326 to 491 s each on 16 vCPUs (AMD EPYC, Intel Xeon).", "r²SCAN single points without a core hole and with each, in VASP, from a semilocal warm-up, 4 runs (143 to 144 atoms): 432 to 1,850 s each on 16 vCPUs (AMD EPYC, Intel Xeon).", "HSE06 single point without a core hole, in VASP, from a semilocal warm-up, 3 runs (143 to 144 atoms): 681 to 1,250 s each on 16 vCPUs (AMD EPYC, Intel Xeon).", "HSE06 single point with a core hole, in VASP, from a semilocal warm-up, 7 runs (143 to 144 atoms): 877 to 1,523 s each on 16 vCPUs (AMD EPYC).", "PBEsol single points without a core hole and with each, in VASP, from a semilocal warm-up, 4 runs (143 to 144 atoms): 310 to 656 s each on 16 vCPUs (AMD EPYC).", "PBEsol single point without a core hole, in VASP, from a semilocal warm-up (144 atoms): 203 s on 16 vCPUs (AMD EPYC)."]}